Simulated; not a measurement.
{"formula": "Ni3(BO3)2", "space_group": "Pnnm", "property": "the electronic and static permittivities, Born charges and optical vibrations at Γ", "method": {"name": "the dielectric response, starting from the crystal as relaxed in PBE", "program": "our DFT code", "run_in": "PBE", "as_run": ["Our DFT code calculated the response to a field and the vibrations at Γ by perturbation theory in PBE, for the relaxed crystal, in its magnetic order and averaged over that order's domains."], "by_quantity": ["birefringence: PBE, of the electrons alone, at long wavelengths; in size", "refractive index: PBE, of the electrons alone, at long wavelengths"], "in_general": "Perturbation theory gives the electronic permittivity and, except in most magnets, the Born charges. Where it can't take the ground state's functional, another stands in. Harmonic vibrations give the ions' part. Against measurements, r²SCAN's electronic permittivity was typically 5% off (HSE06's 2%), at worst 31% high or 66% low, and the top frequency 3%. Across 120 crystals, r²SCAN's static permittivity was typically 4% off below 20, and 21% above. Our DFT code gives the electrons' response and force constants. A repeat uses VASP. Our own scripts take slopes where runs give only forces or Berry phases, impose symmetry and sum rules, find the modes, and apply Gonze and Lee's formulas.", "caveats": ["In our tests r²SCAN's ε∞ was 7% above measurement in GaAs, but 29% in Cu₂O, whose band edge has d states."]}, "notes": ["Our DFT code calculated the response to a field and the vibrations at Γ by perturbation theory in PBE, for the relaxed crystal, in its magnetic order and averaged over that order's domains."], "caution": "Some of these results are doubtful; see the notes after them.", "values": {"electronic_permittivity": 6.38, "static_permittivity": 10.3, "refractive_index": 2.526, "birefringence": 0.145, "lowest_optical_vibration_at_Γ_in_cm⁻¹": 122, "highest_vibration_at_Γ_without_the_longitudinal_shift_in_cm⁻¹": 1221, "highest_vibration_at_Γ_with_the_longitudinal_shift_in_cm⁻¹": 1300}, "structure": {"cell": {"a": 4.471, "b": 5.473, "c": 8.356}, "sites": [["Ni", "2a", 0, 0, 0], ["Ni", "4f", 0, 0.5, 0.1836], ["B", "4g", 0.4597, 0.2525, 0], ["O", "4g", 0.2438, 0.6764, 0], ["O", "8h", 0.2002, 0.7008, 0.3596]], "relaxed_in": "PBE", "starting_structure": "a measured one from the Crystallography Open Database"}, "notes_on_the_results": {"notes": ["Electronic permittivity ε∞, with the ions held: 6.85 along a, 6.18 along b and 6.11 along c, with a mean of 6.38. Well below the gap and above the vibrations, the mean gives a refractive index of 2.526, and the birefringence is 0.145. In PBE, whose gaps are usually too narrow, the least direct gap is only 1.11 eV, so the index and the figures that follow from it may be too large. In our tests r²SCAN's ε∞ was 7% above measurement in GaAs, but 29% in Cu₂O, whose band edge has d states.", "Born charges in e, as means over directions: Ni1 +1.86 (principal values +1.12, +1.94 and +2.52), Ni2 +2.09 (principal values +1.83, +2.14 and +2.31), B +2.28 (principal values +1.05, +2.21 and +3.58), O1 −1.90 (principal values −2.80, −1.65 and −1.24), O2 −1.70 (principal values −2.11, −1.58 and −1.43).", "Static permittivity, with the ions free and the cell held: 11.3 along a, 10.6 along b and 9.14 along c, with a mean of 10.3. Of the 3.96 that the ions add to the mean, 0.55 comes from the vibration at 289 cm⁻¹ (kinetic energy 51% O, 35% Ni and 14% B), 0.49 from that at 311 cm⁻¹ (72% O and 22% Ni) and 0.47 from that at 314 cm⁻¹ (56% Ni and 37% O). The lowest vibration that adds 0.1 or more is at 235 cm⁻¹ (87% Ni and 11% O), and adds 0.29. The polar vibrations' mean frequency, weighted by what each adds and taken over inverse squares, is 339 cm⁻¹. That leaves out those under 210 cm⁻¹, which together add only 0.07.", "Optical vibrations at Γ, without the longitudinal shift, run from 122 to 1221 cm⁻¹, and number 63. The lowest one's kinetic energy is 57% Ni and 36% O, and the highest one's 74% B and 26% O. With the field that a long polar wave brings, the highest frequency in any direction is 1300 cm⁻¹."], "on_the_method": {"caveats": ["In PBE, whose gaps are usually too narrow, the least direct gap is only 1.11 eV, so the index and the figures that follow from it may be too large."]}}, "run_times": {"this_calculation": ["Our DFT code, PBE DFPT Γ-point phonons, permittivity and Born charges with their ground state (44 atoms, 60 k-points, 144-point k-mesh for the field's response in a reduced basis, spin-polarised): 2.0 h on 32 vCPUs (AMD EPYC)."]}}